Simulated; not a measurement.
{"formula": "MoTe2", "space_group": "P6_3/mmc", "property": "effective masses", "method": {"name": "r²SCAN+rVV10 without spin–orbit coupling or phonons, as the bare bands' conductivity masses, averaged over each edge's carriers at 300 K", "program": "The DFT code and BoltzTraP2 26.3.1", "known_error": "In our tests against HSE06 with spin–orbit coupling, r²SCAN's mean masses were 8% off for the electrons of 12 semiconductors and 13% off for the holes of nine, which were mostly too light."}, "notes": ["A carrier's mass is the harmonic mean over directions.", "The distance to the next band is the least at one k-point, among the states within 0.1 eV of the edge.", "Spin–orbit coupling on its heavy atoms can change the masses markedly.", "Coordinates of k are in the reciprocal axes of the conventional cell.", "The remaining notes are on the crystal's structure and ground state.", "Without spin–orbit coupling, a narrow gap in r²SCAN+rVV10 of a compound of Sb, Te, Hg or Tl can be too wide as well as too narrow."], "structure": {"cell": {"a": 3.542, "c": 14.18}, "sites": [["Mo", "2c", "1/3", "2/3", 0.25], ["Te", "4f", "1/3", "2/3", 0.6234]], "relaxed_in": "r²SCAN+rVV10", "starting_structure": "a measured one from the Crystallography Open Database"}, "values": {"electron_mass_mₑ": 0.56, "electron_masses_by_direction_mₑ": {"in the ab plane": 0.57, "along c": 0.54}, "electron_density_of_states_mass_mₑ": 1.9, "effective_density_of_conduction_states_at_300_K_per_cm3": 6.3e+19, "conduction_bottom_at": "near k = (0.2, 0.2, 0)", "distance_to_the_next_conduction_band_eV": 0.42, "hole_mass_mₑ": 1.3, "hole_masses_by_direction_mₑ": {"in the ab plane": 1.2, "along c": 1.9}, "hole_density_of_states_mass_mₑ": 1.5, "effective_density_of_valence_states_at_300_K_per_cm3": 4.4e+19, "valence_top_at": "Γ", "distance_to_the_next_valence_band_eV": 0.04}, "ground_state": {"method": "r²SCAN+rVV10", "program": "dft", "energy_above_hull_meV_per_atom": 0, "magnetic_order": "none"}, "run_times": {"this_property": ["r²SCAN+rVV10 single point with band energies, 3 runs (6 atoms, 243 k-points): from 6 s (bands at 1 k-point) to 16 s (bands at 125 k-points) on 4 vCPUs (Intel Xeon), summing to 30 s.", "r²SCAN+rVV10 single point with band energies, 4 runs (6 atoms, 243 k-points): from 5 s (bands at 242 k-points) to 15 s (bands at 320 k-points) on 16 vCPUs (AMD EPYC), summing to 35 s.", "BoltzTraP2, band interpolation and Boltzmann transport (6 atoms, 4 bands, 565 irreducible k-points): 26 s on 4 vCPUs (Intel Xeon).", "Together these used 13 vCPU-minutes."]}}